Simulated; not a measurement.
{"formula": "Li3PaSn2Se6", "space_group": "C2/m", "property": "relaxed structure and formation energy", "method": {"name": "r²SCAN", "program": "dft", "known_error": "On compounds of Pa to Cm in our tests, with or without rVV10, it missed over 50 measured formation enthalpies by 0.07 to 0.08 eV per atom and 147 volumes by 2.2% on average. Its competing phases and elements may have used any of our builds. Put on one zero, their energies agreed within 0.13 meV per atom in nine of ten, but about one magnetic run in fifty ended in another state."}, "notes": ["The values with spin–orbit coupling rest on a further run, with no atom moved. All the others leave it out. With Pa to Cm we haven't tested the coupling's effect on the formation energy against measurement, and it can differ much between functionals and between programs.", "The hull is built from a list of measured and predicted phases of these elements, in the same method. Most of those were relaxed by a learned potential and then loosely by DFT, which in a few left the potential's cell as it was.", "In our tests the cohesive energies of Th to Cm missed by up to 1 eV per atom.", "A label such as Li1 counts that element's sites, in the structure's order.", "Our list of phases has no other structure of this formula, so none was compared.", "Few compounds of Pa have been made, so a missing competing phase is likelier than usual.", "Protactinium has no stable isotope, so this crystal is radioactive.", "With spin–orbit coupling a gap in r²SCAN is usually too narrow, so it needn't be nearer the real one than the gap without."], "structure": {"cell": {"a": 7.262, "b": 12.641, "c": 6.809, "beta": 110.72}, "sites": [["Li", "2a", 0, 0, 0], ["Li", "4g", 0, 0.3394, 0], ["Pa", "2d", 0, 0.5, 0.5], ["Sn", "4h", 0, 0.1678, 0.5], ["Se", "4i", 0.2671, 0, 0.7474], ["Se", "8j", 0.2406, 0.3439, 0.7553]], "relaxed_in": "r²SCAN", "before_relaxation": {"source": "a calculated one from the Alexandria database", "space_group": "C2/m", "cell": {"a": 7.288, "b": 12.689, "c": 6.811, "beta": 110.76}, "sites": [["Li", "2a", 0, 0, 0], ["Li", "4g", 0, 0.339, 0], ["Pa", "2d", 0, 0.5, 0.5], ["Sn", "4h", 0, 0.1679, 0.5], ["Se", "4i", 0.2683, 0, 0.7492], ["Se", "8j", 0.2408, 0.3441, 0.7574]]}}, "values": {"formation_energy_eV_per_atom": -1.143, "energy_above_hull_meV_per_atom": 24, "cohesive_energy_eV_per_atom": 3.88, "band_gap_eV": 0.87, "gap_is_direct": false, "least_direct_gap_eV": 0.9, "density_g_per_cm3": 5.47, "volume_Å3_per_atom": 24.36, "magnetic_order": "none", "formation_energy_with_spin_orbit_eV_per_atom": -1.144, "band_gap_with_spin_orbit_eV": 0.71, "least_direct_gap_with_spin_orbit_eV": 0.74, "dimensions_of_bonding": 3, "is_polar": false, "nearest_neighbours_Å": {"Pa–Se": 2.78, "Li–Se": 2.81, "Sn–Se": 2.96}, "neighbours": {"Li1": "6 Se (4 at 2.83 and 2 at 3.01 Å) [LiSe₆ octahedron, angles 85 to 95°]", "Li2": "6 Se (4 at 2.81 and 2 at 3.08 Å) [LiSe₆ octahedron, angles 82 to 95°]", "Pa": "6 Se (2 at 2.78 and 4 at 2.80 Å) [PaSe₆ octahedron]", "Sn": "6 Se (2 at 2.96 and 4 at 2.98 Å) [SnSe₆ octahedron, angles 83 to 94°]", "Se1": "1 Pa at 2.78 Å, 3 Li (2 at 2.81 and 1 at 3.01 Å) and 2 Sn at 2.96 Å", "Se2": "1 Pa at 2.80 Å, 3 Li (1 at 2.81, 1 at 2.83 and 1 at 3.08 Å) and 2 Sn at 2.98 Å"}, "shortest_distances_of_other_pairs_Å": {"Li–Pa": 3.96}, "lowest_mixture_of_other_formulas": [{"formula": "Li3PaSe4", "space_group": "P2/c", "share_of_atoms": 0.667, "formation_energy_eV_per_atom": -1.523, "structure_is_from": "Alexandria"}, {"formula": "SnSe", "space_group": "Pnma", "share_of_atoms": 0.333, "formation_energy_eV_per_atom": -0.455, "structure_is_from": "the Materials Project"}], "energy_above_that_mixture_meV_per_atom": 24}, "notes_on_the_results": {"notes": ["DFT reaches this structure both by itself and after a learned potential has taken the relaxation's first steps. No distortion of lower symmetry was looked for, except any that an order of spins or orbitals brings, so the crystal may be unstable against one.", "Through its 6 Se, each Li shares edges with 6 Li, 2 Pa and 4 Sn, and corners with 2 Pa and 4 Sn. Through its 6 Se, Pa shares edges with 6 Li and 6 Sn, and corners with 6 Li. Through its 6 Se, Sn shares edges with 6 Li, 3 Pa and 3 Sn, and corners with 6 Li.", "The formation energy is relative to bcc Li, tetragonal Pa, grey Sn and trigonal Se.", "No moments survive from a start with parallel spins.", "The band gap is indirect, from the zone-boundary point k = (0, 1, 0) to the zone-boundary point k = (0, 1, 0.5). The least direct gap lies at the zone-boundary point k = (0, 1, 0). Here k is in the reciprocal axes of the conventional cell.", "At its size, the gap in r²SCAN is typically 20 to 40% too narrow, by our tests, and can be under half the real one."]}, "run_times": {"relaxation_and_ground_state": ["The learned potential PET-MAD, first guess at the structure, which DFT may not use (12 atoms): 10 s on 4 vCPUs (Intel Xeon).", "r²SCAN single point, 4 runs (12 atoms): from 14 s (36 k-points) to 36 s (135 k-points) on 4 vCPUs (Intel Xeon), summing to 1.9 min.", "r²SCAN single point, 2 runs (12 atoms, 192 k-points): 6 to 13 s each on 16 vCPUs.", "r²SCAN relaxation (12 atoms, 80 k-points, 7 steps): 17 s on 16 vCPUs (Intel Xeon).", "r²SCAN relaxation (12 atoms, 36 k-points, 4 steps): 23 s on 4 vCPUs (Intel Xeon).", "r²SCAN single point with band energies, 2 runs (12 atoms, 100 k-points): 6 s (bands at 46 k-points) and 17 s (bands at 147 k-points) on 16 vCPUs.", "r²SCAN+SOC single point with band energies, 2 runs (12 atoms, 36 k-points): 9 s (with a search for the band edges over many further k-points) and 18 s (bands at 10 k-points) on 16 vCPUs.", "Together these used 33 vCPU-minutes."]}}